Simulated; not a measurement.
{"film": "amorphous In–Ga–Zn oxide (In:Ga:Zn = 3:1:1)", "defect": "an oxygen vacancy", "series": "Oxygen vacancies in amorphous In–Ga–Zn oxide (In:Ga:Zn = 3:1:1), from site to site", "method": "Plane-wave PAW DFT in our DFT code, at the one k-point (¼, ¼, ¼) and at the film's own fixed lattice. r²SCAN found the structures, with the middle of a smooth cutoff at 330 eV in the searches and then at 540 eV. HSE06, DD-PBE0 and HISS are single points at those structures, at 510 eV. DD-PBE0 has 1/ε∞ = 0.26 of exact exchange, by the film's calculated ε∞, and HISS is a double range-separated hybrid. An even number of electrons was relaxed without spin, and then tested for a lower magnetic state in r²SCAN, but in the hybrids only at saddles with a narrow gap. \"HSE06, relaxed\" is no single point, but has each structure converged again in HSE06. At each charge DFT relaxed starting structures about the site, and for a full shell that stayed there a learned potential proposed more. The lowest form at the site was taken, which needn't be the lowest in the cell. Where hops were searched, it then settled, step by step, into any lower minimum that it reaches with its electrons kept, either over less than 0.2 eV or, if that minimum is no hop away, by a way no higher than its lowest hop. Values are for the settled form unless they say otherwise. A vacancy lies at that O site of the perfect film which is left over when all O are matched to those by the least movement, so it can move while trapped electrons stay on some of the same metals. An ionised one often settles at another site, and its main level then includes that move. Annealing, which wasn't done, would let an ionised one find lower sites and the glass close up further about it, and so raise its levels. A formation energy has the Fermi level at the conduction edge, counts O from ½O₂ and H from ½H₂ at rest, and has Kumagai and Oba's correction for a charge's images. A level (q/q′) is the Fermi level at which those charges tie. Levels are counted from the same method's conduction edge in the perfect cell, with its atoms at rest, so a negative one is in the gap and a positive one in the band. That edge is at Γ, from a 2×2×2 mesh. Electrons that spread over more than a quarter of the atoms are the band's, and give no value. Atoms' shares and charges, lengths and harmonic wavenumbers are r²SCAN's. A free energy adds the ideal gas and three modes for each atom that comes or goes, and no other change in the film's vibrations or edges. To see whether the glass itself had relaxed, each full shell's form was undone, with any missing O put back in the best of up to 25 holes. A form one hop away wasn't, and may include such a gain. It's the end of one of the lowest few hops, and others may end lower. In, Ga and Zn count as bonded to O within 2.65, 2.35 and 2.5 Å, and to H within 2.45, 2.2 and 2.25. A bond to O is broken or made if it passes that by 0.15 Å on both sides. Coordinates are in Å from the O, the vacant site, the H or the middle of two H.", "film's_making": "The film is modelled by 8 cubic, periodic and stoichiometric cells of 168 atoms, with no surface and no hydrogen of their own. A learned potential cooled each from a melt, at 10 K/ps from 1,900 to 700 K, at no pressure. r²SCAN relaxed the cells to zero pressure, though a cube keeps a shear stress of about 1 GPa, and aged them: it put a vacancy (neutral, and +2) or a proton at each O, or a hydride beside each metal atom, relaxed, undid that and relaxed again, and kept any form that was over 0.04 eV lower with no O–O or metal–metal bond. A wider search can still find lower ones. A sputtered or ALD film isn't made so, and its structure may differ.", "known_errors": "At 34 sites r²SCAN's search was repeated with twice the effort and another seed. Of their 60 forms, 49 kept their energy within 0.05 eV. Seven came out lower, by up to 0.4 eV (about 30% of r²SCAN's gap), and four higher, by up to 0.75. Forms in five compositions were relaxed again in cells eight times as large, in r²SCAN at the lower cutoff and with no new search. Some bare vacancies then gave their electrons to the band, and fell by 0.4 to 1.5 eV (30% of r²SCAN's gap or more), so the small cell can hold forms that a film wouldn't. They were all three neutral ones whose filled level lay within 0.3 eV of the conduction edge, three of 13 from there to 0.7, and seven of nine at +1 within 0.6, but none of 13 deeper forms. With electrons kept at the defect, 39 levels moved by 0.05 eV (root mean square; 4% of that gap), and 81 formation energies by 0.06, but 20 others, in which more than five atoms move over 0.5 Å, by 0.18 (15%). At the same structures, 16 r²SCAN levels differed in VASP by 0.04 eV, and 40 formation energies by 0.07 (root mean squares; 3 and 5% of the gap). From each method's conduction edge, 29 levels lay on average 0.57 eV higher in r²SCAN than in the RPA with G₀W₀'s edge, and 0.40 higher in HSE06 (19 and 14% of G₀W₀'s gap). DD-PBE0's and HISS's differed from the RPA's by 2 and 5% of it (root mean squares), though their gaps are 17% wider. Where the ionised vacancy barely stays at its site, how far it settles depends on the search. ", "lab_check": "We found no measured thermodynamic level or formation energy of this defect in an amorphous film, so those and their trends with composition are unchecked. In crystalline ZnO, each method makes the vacancy deep, with no stable +1 charge, as is observed. Its filled level's depth there was 32% (1.0 eV) less than its absorption peak's energy in HSE06, which misses our bar of 0.8 eV, and 9 to 11% less in DD-PBE0 and HISS. With no bar set, 53 neutral vacancies' filled levels in amorphous InGaZnO₄ were compared with the mean optical depths of states in two sorts of transistor, which were put down to vacancies only by comparison with DFT. On average HSE06's were 17 and 31% too shallow, DD-PBE0's 36 and 13% too deep, and HISS's within 15%. HSE06's gap of amorphous InGaZnO₄ is 21% under measured ones, and DD-PBE0's and HISS's are 8 to 9% over.", "cell": {"atoms": "In42 Ga14 Zn14 O98", "side_Å": 13.07, "film's_density_g/cm³": 6.27}, "site": "cell 5, site 126 (In3), an O that was chosen at random, apart from its cell's others", "that_O_in_the_perfect_film": {"its_metals_(and_how_many_O_each_has)": "In at 2.09 Å (6 O), In at 2.12 Å (6 O), In at 2.15 Å (6 O)", "Bader_charge_e": -1.29, "electron's_potential_energy_over_the_mean_at_O_eV": 0.65, "atoms_within_3.5_Å_xyz": "O 0.00 0.00 0.00; In 0.90 1.02 1.59; In -1.20 -1.58 -0.75; In -0.81 1.69 -1.05; Zn 1.65 -0.56 -1.90; O 1.25 1.36 -1.95; O -2.74 -0.53 0.20; O 0.57 2.84 0.18; O -1.25 1.05 2.44; O -1.83 0.27 -2.30; O 0.41 -2.10 -2.03; O 2.49 -1.69 -0.52; O 1.11 -0.73 2.88; O 2.85 1.41 0.66; Ga -2.75 0.16 1.86; Ga 1.26 -3.13 -0.47; Ga 2.32 2.43 -0.80; O -0.54 -3.41 0.08"}, "cell's_gap_eV": {"r²SCAN": 1.24, "HSE06": 2.33, "DD-PBE0": 3.11, "HISS": 3.23, "HSE06, relaxed": 2.39}, "calculated_static_permittivity_in_the_correction": 13.9, "charges": [{"charge": "+2", "starting_structures": "27", "has_settled_at_another_O_site": {"its_metals_(and_how_many_O_each_has)": "Ga at 1.80 Å (4 O), In at 2.08 Å (6 O), In at 2.09 Å (6 O)", "Bader_charge_e": -1.31, "electron's_potential_energy_over_the_mean_at_O_eV": 0.03}, "from_the_chosen_site_Å": 2.8, "film's_change": {"furthest_move": "O by 2.00 Å", "move_over_0.5_Å": "4 O and 2 Ga", "bonds_broken": "3 In–O and 3 Ga–O", "bonds_made": "3 In–O and 2 Ga–O"}, "atoms_within_3.5_Å_xyz": "Ga 0.49 0.87 1.35; O -1.16 1.11 0.55; O 1.90 0.61 0.10; In -1.31 0.26 -1.52; In 1.61 -1.11 -1.05; O -0.27 -1.68 -1.62; O 0.46 -0.67 2.34; O 0.71 0.77 -2.34; O -2.70 -1.05 -0.60; In 1.85 2.28 -1.38; In -1.53 -2.96 -0.51; Zn -1.02 -1.82 2.66; O 0.24 3.35 -0.43; Ga -1.57 3.04 -0.11; O 1.64 1.80 2.45", "formation_energy_eV": {"r²SCAN": 1.96, "HSE06": 2.04, "DD-PBE0": 2.75, "HISS": 3.08, "HSE06, relaxed": 2.11}, "of_which_the_images'_correction_in_r²SCAN_eV": 0.37, "formation_energy_at_the_chosen_site,_before_it_settles_eV": {"r²SCAN": 2.48, "HSE06": 2.57, "DD-PBE0": 3.28, "HISS": 3.57, "HSE06, relaxed": 2.63}}, {"charge": "+1", "starting_structures": "1, of which 1 gave electrons to the conduction band", "no_form": "r²SCAN found none here, and the hybrids weren't tried."}, {"charge": "0", "starting_structures": "58, of which 50 gave electrons to the conduction band and 8 went to another place or bonding", "no_form": "r²SCAN found none here, and the hybrids weren't tried."}], "level_(+2/0)_from_the_conduction_edge_eV": "None was found: in r²SCAN no starting structure held further electrons at the defect while that stayed at its site, so there it's a shallow donor.", "notes": ["At charge +2, it settled further once its search was pooled with another in this cell.", "At charge +2, the film doesn't go back once the defect is undone, but in r²SCAN stays 0.12 eV over where it began."], "note_on_the_runs": "A run of rough relaxations has up to four, with the time of all and the steps of the longest.", "run_times": ["rough r²SCAN relaxations of a search, in our DFT code, 30 runs (167 to 168 atoms): 42 to 601 s each on 8 vCPUs (AMD EPYC).", "relaxations with a learned potential, and not DFT (167 atoms): 10 s on one shared H100.", "rough r²SCAN relaxations of a search, in our DFT code, 17 runs (167 to 168 atoms): 118 to 1,747 s each on 4 vCPUs (AMD EPYC, AMD EPYC 9755, Intel Xeon).", "r²SCAN relaxation and single point, in our DFT code, 4 runs (167 to 168 atoms): 230 to 311 s each on 8 vCPUs (AMD EPYC, AMD EPYC 9755).", "single points in HSE06, DD-PBE0, HISS, with the search for lower states, in our DFT code (167 atoms): 41 s on one H100.", "HSE06 relaxation and single point, in our DFT code (167 atoms): 24 s on one H100.", "single points in HSE06, DD-PBE0, HISS, with the search for lower states, in our DFT code, 2 runs (167 to 168 atoms): 37 to 41 s each on one H200.", "HSE06 relaxation and single point, in our DFT code, 2 runs (167 to 168 atoms): 20 to 28 s each on one H200.", "the molecule O₂ in each method, in our DFT code (2 atoms): 46 s on one H200.", "r²SCAN force constants by finite differences, in our DFT code (168 atoms): 294 s on 8 vCPUs (AMD EPYC).", "single points in r²SCAN, HSE06, DD-PBE0, HISS, with the search for lower states, in our DFT code (168 atoms): 120 s on one H200.", "single points in HSE06, with the search for lower states, in our DFT code (168 atoms): 38 s on one H200."]}